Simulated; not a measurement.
{"material": "amorphous Si₄O₅N₂", "defect": "Ti in place of Si", "method": "These results are calculated by density functional theory, in the hybrid HSE06 unless a key names another functional. The film is modelled by 6 periodic cells, with no surface, which were chosen from 32 for a low energy, a wide gap and few dangling bonds. First learned NEP potentials quenched them from the melt at about 4 K/ps and a chosen density, with springs against gas molecules, and the learned PET-MAD-S 1.6 annealed those. r²SCAN then aged each by keeping whichever of over 100 local disturbances lowered it, and r²SCAN+rVV10 relaxed it to zero stress. Plain r²SCAN then relaxed its atoms once more. Each site is a random Si atom of a cell. The film only relaxes about the defect, and isn't melted or annealed with it, so an impurity that was there during growth may be bonded otherwise. Our plane-wave PAW DFT code relaxed each charge at fixed volume and spin, first in r²SCAN (500 eV) from distorted starts and from the neighbouring charges' structures, and then in HSE06 (450 eV) from the best of those, at the k-point (¼, ¼, ¼), with Γ too for the band edges. Spin–orbit coupling and zero-point motion are left out. Charged cells have Kumagai and Oba's correction, and vertical levels that of Gake et al., both in our own code, with the film's dielectric constants from perturbation theory in r²SCAN, at Γ in one to three of its cells.", "known_error": "In our tests, mostly on vacancies, H and main-group guests in oxides and nitrides, a site's thermodynamic level in HSE06 moved by 0.05 eV in VASP at the same structures (root mean square), by 0.2 in a cell four times as large, and by 0.2 with 60% more starts, which moved a mean of six sites by 0.1. Most hardly moved, and a few by 1 eV or more. Those starts moved HSE06's vertical levels by 0.4 eV, and formation energies in both HSE06 and r²SCAN by 0.2, apart from two sites in Si₃N₄. Where we compared them, HSE06's gaps of such cells lay from about 1.5 eV under measured ones (SiO₂ and AlN) to about 1 over (Nb₂O₅), so whether a level near an edge is in a real film's gap isn't settled.", "check_against_measurements": "We found no measured level of an identified defect in an amorphous nitride. In HSE06, eleven vertical levels in amorphous oxides were 0.9 eV from measured absorption, photoemission and detrapping energies (root mean square), which misses our bar of 0.6, though an absorption also has the attraction that these leave out. The error in a change was 1.2 eV, against 2.1 for predicting none. HSE06's thermodynamic levels in two silicate glasses failed against redox potentials in melts: under 80% of pairs were in order, and changes were worse than predicting none. A melt compensates each charge and these cells don't, and the errors follow the defect's charge, by about 1 eV for each unit.", "warnings": ["Some of these results are doubtful; see the notes after them."], "definitions": "A level is the Fermi level at which two relaxed charges are equal in energy, whatever barrier lies between them. A vertical level keeps the atoms of its first charge, and has no attraction between electron and hole. Each method's edges are its own highest filled and lowest empty levels of the same cell with nothing added. They can be tail states, and they and the film's own traps can lie on the miscoordinated atoms that a fast quench leaves. U is the level at which a charge gains an electron less that at which it loses one. It is given only at sites where every carrier is on or beside the defect, and the spin on the Ti changes in both steps with no bond between anions made or broken, so its mean needn't be the difference of the mean levels. A carrier counts as spread if under about half of it lies in a sphere of 15 atoms' volume. So small a cell can't hold a shallow, hydrogen-like state. A state with no unpaired electron is spin-restricted. Each method has its own state of each charge, which is the lowest that it found, except that one with a spread carrier has to be 0.7 eV lower to count, and one with a carrier trapped elsewhere 0.5 eV. Charges that weren't tried can be lower, as the film itself can trap further carriers. A bond is any contact within 0.45 Å of the covalent radii's sum that no third atom bridges at over 80°. Formation energies have the Fermi level at the method's own valence edge, and exchange atoms with ω-Ti and Si. They leave out what the glass itself gained, where undoing the defect shows a gain. If the Ti held all the change, its formal valence would be the charge plus 4. An atom's spin or share is that in its Voronoi cell.", "charges_tried": ["+1", "0", "−1", "−2"], "site": "1 of 6", "place_angstrom": [10.32, 9.93, 5.36], "bonds_of_the_Si_that_was_there_in_r2scan": "O at 1.59, O at 1.59, O at 1.60, O at 1.60 Å", "the_host_cells_atoms_by_number_of_bonds_in_r2scan": {"N": {"3": 20}, "O": {"2": 50}, "Si": {"4": 40}}, "structure_before_relaxing_made_from_the_r2scan_host": {"lattice_angstrom": [[11.574, -0.04, 0.203], [-0.044, 11.236, -0.075], [0.204, -0.074, 11.599]], "positions_angstrom": {"N1": [2.67, 6.9, 1.96], "N2": [1.54, 3.91, 9.04], "N3": [3.67, 4.65, 10.01], "N4": [10.98, 0.37, 2.3], "N5": [0.62, 5.3, 3.11], "N6": [0.27, 7.25, 7.81], "N7": [1.15, 5.14, 0.28], "N8": [6.5, 8.74, 4.16], "N9": [10.29, 5.96, 1.54], "N10": [2.75, 3.07, 4.61], "N11": [1.92, 1.65, 2.44], "N12": [7.87, 10.14, 11.27], "N13": [1.7, 2.28, 6.72], "N14": [1.36, 7.11, 5.52], "N15": [8.42, 1.54, 7.54], "N16": [3.26, 4.47, 2.18], "N17": [1.49, 9.8, 2.0], "N18": [11.43, 2.34, 4.51], "N19": [8.1, 7.32, 2.9], "N20": [2.43, 0.16, 0.03], "O21": [5.03, 6.6, 9.18], "O22": [5.14, 10.23, 11.0], "O23": [9.09, 9.21, 4.62], "O24": [10.49, 8.68, 2.41], "O25": [7.11, 7.86, 7.9], "O26": [2.79, 9.64, 9.6], "O27": [0.71, 4.52, 5.67], "O28": [4.56, 1.7, 6.12], "O29": [4.95, 10.43, 5.58], "O30": [8.1, 6.98, 5.73], "O31": [11.71, 1.29, 11.48], "O32": [6.52, 8.1, 10.41], "O33": [8.93, 1.25, 0.52], "O34": [4.67, 2.24, 2.72], "O35": [6.33, 2.94, 8.44], "O36": [5.36, 6.6, 2.75], "O37": [9.65, 4.29, 3.81], "O38": [0.66, 7.75, 0.39], "O39": [8.67, 1.97, 4.79], "O40": [6.57, 4.82, 10.17], "O41": [9.39, 6.57, 8.12], "O42": [7.19, 5.27, 7.56], "O43": [3.96, 11.08, 2.03], "O44": [6.07, 8.76, 1.37], "O45": [10.72, 8.95, 6.55], "O46": [6.19, 0.11, 3.42], "O47": [8.95, 7.99, 0.44], "O48": [11.11, 3.14, 2.02], "O49": [4.96, 9.07, 8.33], "O50": [9.83, 3.55, 6.44], "O51": [6.29, 0.99, 0.99], "O52": [2.81, 6.11, 7.8], "O53": [3.79, 3.86, 7.25], "O54": [8.78, 3.76, 8.95], "O55": [-0.03, 10.13, 4.14], "O56": [10.63, 6.48, 5.3], "O57": [3.46, 11.07, 7.55], "O58": [9.87, 8.58, 9.67], "O59": [10.29, 10.28, -0.01], "O60": [2.61, 8.63, 7.2], "O61": [1.62, 1.22, 9.22], "O62": [2.36, 2.65, 11.34], "O63": [7.38, 11.01, 5.55], "O64": [10.97, 2.32, 8.45], "O65": [6.02, 0.39, 7.92], "O66": [7.38, 1.24, 10.1], "O67": [10.99, 6.29, 10.4], "O68": [3.18, 8.76, 0.27], "O69": [9.99, 0.11, 6.04], "O70": [4.81, 6.0, 0.34], "Si71": [4.82, 0.29, 6.83], "Si72": [9.46, 7.47, 1.89], "Si73": [10.55, 7.19, 9.12], "Si74": [7.99, 6.66, 7.31], "Si75": [7.72, 0.6, 11.55], "Si76": [11.48, 6.28, 0.26], "Si77": [3.31, 2.71, 6.21], "Si78": [10.71, 4.64, 2.61], "Si79": [1.83, 5.39, 1.9], "Si80": [1.97, 8.3, 1.23], "Si81": [9.33, 9.21, 11.08], "Si82": [0.55, 5.83, 4.74], "Si83": [7.03, 1.47, 8.54], "Si84": [4.16, 6.0, 1.83], "Si85": [5.09, 5.49, 10.39], "Si86": [9.56, 2.81, 7.87], "Si87": [7.22, 4.23, 8.8], "Si88": [0.19, 1.89, 2.67], "Si89": [10.39, 0.54, 0.69], "Si90": [3.44, 9.58, 8.15], "Si91": [3.52, 10.02, 10.98], "Si92": [2.18, 4.1, 10.68], "Si93": [6.43, 7.84, 2.67], "Si94": [6.4, 9.29, 11.47], "Si95": [2.42, 0.09, 1.76], "Si96": [11.45, 9.98, 2.73], "Si97": [1.88, 7.21, 7.16], "Si98": [5.89, 7.92, 8.93], "Si99": [1.03, 2.44, 8.3], "Si100": [5.31, 0.81, 2.28], "Si101": [11.34, 7.48, 6.39], "Si102": [2.99, 4.64, 8.42], "Si103": [8.55, 0.85, 5.99], "Si104": [1.13, 3.0, 5.26], "Si105": [1.7, 1.26, 10.84], "Si106": [8.04, 8.01, 4.49], "Si107": [6.23, 10.35, 4.61], "Si108": [3.19, 2.88, 2.95], "Si109": [9.87, 3.07, 4.88], "Ti110": [10.32, 9.93, 5.36]}}, "gap_in_hse06_ev": 5.95, "gap_in_r2scan_ev": 4.99, "levels": [{"charges": "+1/0", "above_valence_edge_in_hse06_ev": 0.08, "below_conduction_edge_in_hse06_ev": 5.87, "above_valence_edge_in_r2scan_ev": -0.31, "notes_on_hse06": ["Here a carrier lies mainly on the film's atoms beyond the defect's first neighbours at charge +1, in a trap that the film has anyway or that the defect made."]}, {"charges": "0/−1", "above_valence_edge_in_hse06_ev": 4.71, "below_conduction_edge_in_hse06_ev": 1.24, "above_valence_edge_in_r2scan_ev": 4.09}, {"charges": "−1/−2", "above_valence_edge_in_hse06_ev": 4.78, "below_conduction_edge_in_hse06_ev": 1.17, "above_valence_edge_in_r2scan_ev": 3.97}], "vertical_levels": [{"from_charge": "0", "to_charge": "−1", "above_valence_edge_in_hse06_ev": 6.13, "below_conduction_edge_in_hse06_ev": -0.18, "notes_on_hse06": ["Here it lies within the conduction band."]}, {"from_charge": "−1", "to_charge": "0", "above_valence_edge_in_hse06_ev": 3.3, "below_conduction_edge_in_hse06_ev": 2.65}, {"from_charge": "−2", "to_charge": "−1", "above_valence_edge_in_hse06_ev": 3.0, "below_conduction_edge_in_hse06_ev": 2.95}], "u_by_charge_in_hse06_ev": {"−1": 0.07}, "states_in_hse06": [{"charge": "+1", "unpaired_electrons": 1, "carriers": "some trapped elsewhere in the film", "lowest_of_the_charges_tried_at_fermi_levels": "below 0.08 eV", "formation_energy_in_r2scan_ev": 0.93, "correction_included_in_hse06_ev": 0.42, "bonds_of_the_added_Ti": "O at 1.75, O at 1.76, O at 1.77, O at 1.81 Å", "atoms_with_most_spin": [{"atom": "N17", "spin": 0.71, "from_the_added_atom_angstrom": 4.3, "bonds": "Si at 1.79, Si at 1.86, Si at 1.86 Å"}, {"atom": "N20", "spin": 0.19, "from_the_added_atom_angstrom": 6.4, "bonds": "Si at 1.71, Si at 1.73, Si at 1.74 Å"}], "other_minima": [{"uncorrected_energy_over_this_in_hse06_ev": 0.05, "unpaired_electrons": 1}], "unpaired_electrons_tried_in_either_method": [1], "starts": {"HSE06": 3, "r²SCAN": 9}, "largest_force_ev_per_angstrom": 0.012, "relaxed_positions_of_atoms_that_moved_over_0.15_angstrom": {"O45": [10.65, 8.81, 6.7], "O55": [0.24, 10.11, 4.0], "O69": [10.06, 0.33, 6.09], "Si80": [2.02, 8.2, 1.1], "Si101": [11.28, 7.35, 6.48], "Ti110": [10.47, 9.99, 5.41]}}, {"charge": "0", "unpaired_electrons": 0, "lowest_of_the_charges_tried_at_fermi_levels": "above 0.08 eV and below 4.71 eV", "formation_energy_in_r2scan_ev": 0.62, "bonds_of_the_added_Ti": "O at 1.76, O at 1.76, O at 1.76, O at 1.77 Å", "unpaired_electrons_tried_in_either_method": [0], "starts": {"HSE06": 1, "r²SCAN": 7}, "largest_force_ev_per_angstrom": 0.011, "relaxed_positions_of_atoms_that_moved_over_0.15_angstrom": {"O45": [10.61, 8.8, 6.72], "O55": [0.16, 10.15, 4.1], "O69": [10.02, 0.37, 6.13], "Si101": [11.28, 7.37, 6.48]}}, {"charge": "−1", "unpaired_electrons": 1, "carriers": "on or beside the defect", "lowest_of_the_charges_tried_at_fermi_levels": "above 4.71 eV and below 4.78 eV", "formation_energy_in_r2scan_ev": 4.71, "correction_included_in_hse06_ev": 0.25, "bonds_of_the_added_Ti": "O at 1.84, O at 1.85, O at 1.87, O at 1.88 Å", "atoms_with_most_spin": [{"atom": "Ti110", "spin": 0.84}], "unpaired_electrons_tried_in_either_method": [1], "starts": {"HSE06": 1, "r²SCAN": 11}, "largest_force_ev_per_angstrom": 0.024, "relaxed_positions_of_atoms_that_moved_over_0.15_angstrom": {"N6": [0.21, 7.13, 7.87], "N14": [1.18, 7.16, 5.54], "O23": [9.2, 9.08, 4.51], "O41": [9.29, 6.47, 8.21], "O45": [10.19, 8.59, 6.79], "O55": [0.19, 10.2, 4.09], "O56": [10.54, 6.26, 5.38], "O63": [7.54, 10.96, 5.56], "O69": [10.14, 0.43, 6.31], "Si101": [11.12, 7.34, 6.49], "Ti110": [10.46, 9.98, 5.57]}}, {"charge": "−2", "unpaired_electrons": 0, "carriers": "on or beside the defect", "lowest_of_the_charges_tried_at_fermi_levels": "above 4.78 eV", "formation_energy_in_r2scan_ev": 8.68, "correction_included_in_hse06_ev": 1.14, "bonds_of_the_added_Ti": "O at 1.79, O at 1.83, O at 1.84, O at 2.08, Si at 2.33 Å", "unpaired_electrons_tried_in_either_method": [0, 2], "starts": {"HSE06": 1, "r²SCAN": 14}, "largest_force_ev_per_angstrom": 0.026, "relaxed_positions_of_atoms_that_moved_over_0.15_angstrom": {"N6": [0.16, 7.36, 7.73], "N19": [8.01, 7.25, 2.78], "O23": [9.02, 9.02, 4.44], "O30": [7.85, 6.77, 5.59], "O39": [8.8, 1.79, 4.87], "O41": [9.27, 6.39, 8.48], "O42": [7.3, 5.43, 7.54], "O45": [9.49, 8.09, 6.82], "O52": [2.66, 6.2, 7.9], "O56": [10.61, 6.32, 5.3], "O63": [7.5, 10.91, 5.58], "O69": [10.05, 0.02, 6.51], "Si74": [8.23, 6.87, 7.23], "Si87": [7.29, 4.39, 8.74], "Si97": [1.75, 7.25, 7.09], "Si101": [11.1, 7.59, 6.32], "Si103": [8.66, 0.74, 6.14], "Si106": [7.94, 7.86, 4.42], "Ti110": [10.22, 9.63, 5.62]}}], "notes_on_the_results": {"warnings": ["HSE06 often shares a hole between two O in silica, as at five of our six sites of Al there, where spin resonance finds it on one."]}}